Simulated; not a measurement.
{"formula": "Cu4SiP8", "space_group": "I4_1/a", "property": "refractive index and optical absorption", "method": {"name": "r²SCAN by independent particles, moved to HSE06's gap, without excitons, local fields, phonons or spin–orbit coupling", "program": "dft", "known_error": "In our tests on 54 crystals with direct gaps over 1.2 eV, it missed the refractive index measured below the gap by 3% on average, while Abbe numbers were about a quarter too high, and absorption near the edge was often only half the measured."}, "notes": ["The onsets share the error of HSE06's gap. In our tests on 80 compounds of Cu or Ag, HSE06 missed the measured gap by 0.35 eV on average, and was usually too narrow.", "Coordinates of k are in the reciprocal axes of the conventional cell.", "The remaining notes are on the crystal's structure and ground state.", "The gap in r²SCAN is typically 20 to 30% too narrow, by our tests."], "caution": "Some of these results are doubtful; see the notes after them.", "structure": {"origin_choice": 2, "cell": {"a": 12.182, "c": 5.7}, "sites": [["Cu", "16f", 0.0121, 0.0481, 0.6893], ["Si", "4a", 0, 0.25, 0.125], ["P", "16f", 0.0886, 0.1356, 0.3715], ["P", "16f", 0.1536, 0.4776, 0.1041]], "relaxed_in": "r²SCAN", "starting_structure": "a calculated one from the Materials Project"}, "values": {"refractive_index_at_long_wavelengths": 3.6, "electronic_permittivity": 12.9, "refractive_index_at_589_nm": 4.41, "birefringence_at_long_wavelengths": 0.089, "birefringence_at_589_nm": 0.003, "abbe_number": null, "onset_of_direct_absorption_at_1_per_μm_eV": 2.13, "onset_above_band_gap_eV": 0.2, "onset_of_direct_absorption_at_10_per_μm_eV": 2.42, "direct_absorption_at_589_nm_per_μm": 0.66, "efficiency_of_an_ideal_solar_cell_0.5_μm_thick_by_direct_absorption_percent": 17.9}, "ground_state": {"method": "r²SCAN", "program": "dft", "energy_above_hull_meV_per_atom": 8, "magnetic_order": "none"}, "notes_on_the_results": {"notes": ["Every transition is moved up by 0.53 eV, which makes the least direct gap 2.06 eV, as in HSE06. The band gap in HSE06 is 1.92 eV, and without phonons nothing is absorbed between the two.", "The transition across r²SCAN's least direct gap, at a point near k = (0.16, 0.71, 0.15), is weak: its Kane energy 2|p|²/m is 0.01 eV, as a mean over polarisations (0.01 across c and 0.00 along c). The first transition at that point whose mean Kane energy is 1 eV or more lies 0.71 eV higher.", "Some polarisation reaches 1 per μm at 2.11 eV, and at 2.20 eV all of them do, a spread of 0.09 eV. By axis, it is first reached at 2.11 eV across c and 2.20 eV along c.", "Up to 9 eV, the mean ε₂, smoothed, has a peak of 22 at 3.7 eV.", "Light of 589 nm lies above the direct gap, so the index there is the real part of a complex one, which we haven't tested and which can change fast with the wavelength. The mean index rises by 0.8779 from 656 to 486 nm, for an Abbe number of 3.9, which doesn't count, since the crystal absorbs at or near those wavelengths.", "Sunlight (AM1.5G) offers 16.4 mA/cm² above the band gap of 1.92 eV, of which a film 500 nm thick on a mirror, with no reflection at its front, absorbs 12.0 by direct transitions. With only the radiative loss of a perfect absorber with that gap, a film's efficiency would be 17.9%."]}, "run_times": {"this_property": ["HSE06 single point with band energies (26 atoms, 45 k-points, bands at 4 k-points): 59 s on 16 vCPUs (AMD EPYC).", "r²SCAN single point with independent-particle optics, 2 runs (26 atoms, 45 k-points): 25 s (1 k-point for the optics, 39 empty bands) and 5.6 min (87 empty bands) on 4 vCPUs (AMD EPYC).", "Together these used 40 vCPU-minutes."]}}